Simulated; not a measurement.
{"formula": "YScOSe2", "space_group": "P4/nmm", "property": "lattice thermal conductivity", "of": {"temperature_K": 300}, "method": {"name": "the phonons' Boltzmann equation with three-phonon, four-phonon and isotope scattering, and wave-like tunnelling between branches, on forces from r²SCAN", "program": "The DFT code, phono3py 4.13 and FourPhonon 1.3, with our own scripts for the force constants", "known_error": "In our test of r²SCAN near 300 K on 44 crystals that are bonded in three dimensions, it lay typically 13% above single crystals' measured values and 50% above polycrystals', and one in ten was off by a factor of 2."}, "notes": ["The crystal is taken as perfectly ordered, and any mixing of its elements on one kind of site, as in a solid solution, would usually lower the conductivity, and greatly if their masses differ widely.", "The conductivity is a mean over directions, for the perfect lattice as it is at 0 K, whether or not that survives to this temperature.", "The force constants were fitted to the forces in 82 randomly displaced supercells, without the long-range forces of Born charges, for which the crystal's gap in r²SCAN is too narrow.", "The strongest bonds set the cubic forces' share, which says little of a loosely held atom.", "The carriers' medians are weighted by the heat that each mode carries, and that of the free path needn't be the product of the other two. These medians follow whichever modes still carry the heat, so more scattering can raise them.", "The carriers' speed along a direction is only its part that way, and the figures that name no direction are of the mean.", "Branches are counted from the lowest at each wavevector.", "The phonons' mesh has 1,125 wavevectors, and a listed mode's share of the heat is that of all its equivalent wavevectors together. The modes nearest Γ also stand for the longer waves that the mesh misses, so their shares, and those of the lowest frequencies, depend on the mesh.", "Tunnelling between branches is in the conductivity, and is left out of the shares of the heat and of the medians.", "An element's sites are numbered in the order in which the structure lists them.", "Wavevectors q are in the reciprocal axes of the conventional cell."], "caution": "The crystal's structure or ground state is in some doubt; see the notes after the results.", "values": {"conductivity_W_per_m_K": 6.3, "conductivity_by_axis_W_per_m_K": {"a": 8.5, "b": 8.5, "c": 2.0}, "isotopically_pure_conductivity_W_per_m_K": 6.5, "conductivity_in_100_nm_grains_W_per_m_K": 4.9, "conductivity_by_axis_within_one_100_nm_grain_W_per_m_K": {"a": 6.7, "b": 6.7, "c": 1.3}, "frequency_below_which_heat_is_carried_in_100_nm_grains_cm-1": {"50%": 98, "90%": 411}, "percent_of_heat_by_the_lowest_three_branches_in_100_nm_grains": 29, "lattice_thermal_diffusivity_mm2_per_s": 3.5, "isochoric_heat_capacity_MJ_per_m3_K": 1.79, "heat_carriers": {"median_free_path_nm": 14, "median_speed_km_per_s": 2.6, "median_lifetime_ps": 5.8, "percent_of_heat_capacity_that_carries_half_the_heat": 5.0}, "heat_carriers_along_the_best_direction": {"median_speed_km_per_s": 2.1, "median_lifetime_ps": 5.2, "percent_of_heat_capacity_that_carries_half_the_heat": 4.0}, "heat_carriers_along_the_worst_direction": {"median_speed_km_per_s": 1.9, "median_lifetime_ps": 17, "percent_of_heat_capacity_that_carries_half_the_heat": 0.16}, "frequency_below_which_heat_is_carried_cm-1": {"50%": 83, "90%": 387}, "percent_of_heat_by_frequency_cm-1": {"0 to 50": 30, "50 to 100": 30, "100 to 150": 18, "150 to 200": 7, "200 to 250": 2, "250 to 300": 0, "300 to 350": 0, "350 to 400": 3, "400 to 450": 5, "over 450": 4}, "percent_of_heat_by_branch": {"1": 13, "2": 14, "3": 11, "4": 11, "5": 6, "6": 3, "7 to 30": 43}, "modes_that_carry_the_most_heat": [{"branch": 3, "at": "q = (1/15, 0, 0)", "equivalent_wavevectors": 4, "frequency_cm-1": 32, "speed_km_per_s": 5.5, "lifetime_ps": 40, "percent_of_heat": 2.8}, {"branch": 4, "at": "q = (1/15, 0, 1/5)", "equivalent_wavevectors": 8, "frequency_cm-1": 36, "speed_km_per_s": 4.8, "lifetime_ps": 31, "percent_of_heat": 2.7}, {"branch": 2, "at": "q = (1/15, 1/15, 0)", "equivalent_wavevectors": 4, "frequency_cm-1": 28, "speed_km_per_s": 3.2, "lifetime_ps": 120, "percent_of_heat": 2.4}, {"branch": 2, "at": "q = (1/15, 1/15, 1/5)", "equivalent_wavevectors": 8, "frequency_cm-1": 29, "speed_km_per_s": 3.1, "lifetime_ps": 63, "percent_of_heat": 2.0}, {"branch": 2, "at": "q = (1/15, 0, 1/5)", "equivalent_wavevectors": 8, "frequency_cm-1": 23, "speed_km_per_s": 3.1, "lifetime_ps": 41, "percent_of_heat": 1.5}, {"branch": 3, "at": "q = (0, 0, 1/5)", "equivalent_wavevectors": 2, "frequency_cm-1": 25, "speed_km_per_s": 5.0, "lifetime_ps": 53, "percent_of_heat": 1.2}, {"branch": 1, "at": "q = (1/15, 0, 0)", "equivalent_wavevectors": 4, "frequency_cm-1": 12, "speed_km_per_s": 2.2, "lifetime_ps": 82, "percent_of_heat": 0.9}, {"branch": 4, "at": "q = (1/15, 1/15, 1/5)", "equivalent_wavevectors": 8, "frequency_cm-1": 46, "speed_km_per_s": 4.3, "lifetime_ps": 15, "percent_of_heat": 0.9}], "heat_capacity_weighted_anharmonic_linewidth_percent_of_frequency": 1.6, "cubic_forces_at_classical_thermal_displacements_percent_of_harmonic": 17, "four_phonon_percent_of_heat_carrying_phonons_scattering": 12, "tunnelling_percent_of_conductivity": 3}, "structure": {"origin_choice": 2, "cell": {"a": 3.865, "c": 13.837}, "sites": [["Y", "2c", 0.25, 0.25, 0.0808], ["Sc", "2c", 0.25, 0.25, 0.6204], ["O", "2a", 0.75, 0.25, 0], ["Se", "2c", 0.25, 0.25, 0.4105], ["Se", "2c", 0.25, 0.25, 0.7984]], "relaxed_in": "r²SCAN", "starting_structure": "a calculated one from the Alexandria database"}, "ground_state": {"method": "r²SCAN", "program": "dft", "energy_above_hull_meV_per_atom": 88, "magnetic_order": "none"}, "notes_on_the_results": {"notes": ["The conductivity would be 16% higher without four-phonon scattering, and 4% lower in the relaxation-time approximation.", "Our own correction for the longest sound waves, which phono3py's mesh samples poorly, gives 7% of the conductivity.", "The grains' walls are taken to scatter every phonon. The conductivity in grains includes 0.16 W/(m K) of tunnelling, which was calculated again with the walls' scattering added to the modes' widths. The values by axis within one grain include tunnelling.", "By the fitted force constants, the lowest optical mode at Γ is 30 cm⁻¹, moving the atoms mostly perpendicular to c, with 45% of its kinetic energy on Se (35% on Se1), 27% on Y and 23% on Sc; and the lowest mode of the waves that double the cell, at Z, is 20 cm⁻¹, moving the atoms mostly perpendicular to c, with 55% of its kinetic energy on Y and 36% on Se (36% on Se2). Under 40 cm⁻¹ the fit can be off by tens of cm⁻¹, and can hide a weak instability. A mode can be low because its atoms are heavy, so these shares needn't show which atom is held most loosely.", "A separate calculation of its harmonic spectrum, by frozen waves, found no imaginary mode at its own wavevectors.", "The remaining notes are on the crystal's structure and ground state.", "In r²SCAN, a gap as narrow as this crystal's is often half the real one, or less."]}, "run_times": {"this_property": ["Drawing of randomly displaced supercells: 1 s on 4 vCPUs (AMD EPYC).", "r²SCAN single point, 86 runs: from 12 s (30 atoms, 30 k-points) to 82 s (50 atoms, 48 k-points) on 16 vCPUs, summing to 40 min.", "phono3py and FourPhonon, phonon Boltzmann transport with three-phonon scattering and randomly sampled four-phonon processes, after a fit of force constants to given forces (10 atoms, 1,125 three-phonon q-points): 3.2 min on 16 vCPUs (Intel Xeon).", "Together these used 11 vCPU-hours."]}}